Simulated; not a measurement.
{"film": "amorphous Ga₂O₃", "defect": "an oxygen vacancy", "method": "Plane-wave PAW DFT in VASP 6.6.1, with the potentials In_d, Ga_d_GW, Zn, O and H, at 450 eV, in a periodic amorphous cell of about 72 metal atoms, made self-consistent at the one k-point (¼, ¼, ¼). Each run begins with a rough one in PBEsol, which in a charged cell gives a BRMIX warning, as it starts from neutral atoms. Every run is a single point at a structure that r²SCAN relaxed in our DFT code, in a cell that a learned potential had quenched. A defect's structure is a minimum from a search about one site. It needn't be the lowest there, nor its charge the stable one. The cell has one defect for about 100 O, and a uniform background cancels any charge. Its O are matched to the perfect film's by the least movement, which also names any vacant site, and a distance from the defect is from the nearest of that site and its H. r²SCAN and LAK are meta-GGAs, and HSE06 is a screened hybrid. A quadrupole coupling, as NMR sees it, is C_Q = eQV_zz/h, where V_zz is the largest principal value in size of the electric field gradient at the nucleus, with the atoms at rest and no spin. η is that tensor's asymmetry, from 0 to 1, and near 1 the sign of C_Q means little. Q is 2.85783 for ²H, −25.58 for ¹⁷O, 772 for ¹¹⁵In, 107 for ⁷¹Ga and 122 for ⁶⁷Zn, in mb (Pyykkö, Mol. Phys. 116, 1328, 2018), the last good to 8%. The cores are frozen, so their polarisation is left out. The atoms described are any H, any hydroxyl's O, the nearest metal to any H on metal and, where electrons are trapped, the nearby metal or pair of metals whose spheres gain most s electrons in r²SCAN. Beside an H, those must also match the metals that hold the electrons in our DFT code. If that leaves no O or no metal, the most changed one is added, which is that within 4 Å whose 1s level the defect moves most, up or down. In, Ga and Zn count as bonded to O within 2.65, 2.35 and 2.5 Å, and to H within 2.45, 2.2 and 2.25, and H to O within 1.3.", "film's_making": "The film is modelled by 8 cubic, periodic and stoichiometric cells of 180 atoms, with no surface and no hydrogen of their own. A learned potential cooled each from a melt, at 10 K/ps from 1,900 to 700 K, at no pressure. r²SCAN relaxed the cells to zero pressure, though a cube keeps a shear stress of about 1 GPa, and aged them: it put a vacancy (neutral, and +2) or a proton at each O, or a hydride beside each metal atom, relaxed, undid that and relaxed again, and kept any form that was over 0.04 eV lower with no O–O or metal–metal bond. A wider search can still find lower ones. A sputtered or ALD film isn't made so, and its structure may differ.", "known_errors": "Against PySCF's r²SCAN with all electrons in 11 small molecules, the gradients at In, Ga and Zn were on average 10 to 12% too small with the usual potentials, and 2 to 4% with semicore ones, which free the next s and p shells. With either they were about 4% too small at O, and 3% too large at H. In four cells of amorphous InGaZnO₄, semicore potentials raised In's by 10%, Ga's by 9% and Zn's by 4%. No value here is corrected for that. In five defects' cells with the usual potentials, a cutoff of 600 eV or four k-points moved an element's in r²SCAN by under 1% on average. No larger cell was tried, and no second code has repeated a film.", "lab_check": "Against seven measured couplings of Zn, Ga and O in crystalline oxides and hydroxides, r²SCAN's median miss was 20%, which misses our bar of 15%, LAK's 20% and HSE06's 18%. r²SCAN's were 20 to 26% too small at three Ga, 43% at the one Zn, and up to 17% too large at three O. With semicore potentials, which we tried afterwards, its median miss was 18%. We found none at In or H, or in a film.", "series": "Quadrupole couplings: oxygen vacancies in amorphous Ga₂O₃", "cell": {"name": "cell 1, site 80", "atoms_with_no_defect": "Ga72 O108", "side_Å": 12.95, "film's_density_g/cm³": 5.26}, "charge": "0", "metals_about_the_vacant_site_in_the_perfect_film": "Ga3", "atoms_within_4_Å_of_the_defect_or_described_below,_by_their_numbers_in_this_cell,_xyz_in_Å": "the vacant site: 0.00 0.00 0.00; Ga 57: -1.23 0.25 -0.21; Ga 18: 0.90 0.47 -1.40; O 101: -1.88 0.05 1.53; O 117: -1.97 -0.76 -1.59; O 163: 2.66 -0.90 0.37; O 110: -1.38 -2.48 0.76; Ga 13: -0.72 0.95 2.70; O 167: 0.77 -0.89 -2.71; O 162: -2.14 1.95 -0.63; O 103: 1.12 1.24 2.59; O 151: 0.12 1.99 -2.38; Ga 5: 2.49 0.12 1.93; O 119: 0.31 -1.33 2.87; Ga 70: -0.84 -1.69 -2.67; O 81: 2.66 0.70 -1.82; Ga 45: 0.13 -2.80 1.81; O 152: -1.24 2.69 2.13; O 146: 1.39 -3.38 0.64; Ga 64: -1.72 2.21 -2.47; Ga 12: -2.77 -1.62 1.93", "about_this_form": ["The film doesn't go back once this defect is undone, so its changes include a lasting rearrangement."], "nuclei": [{"nucleus": "¹⁷O of atom 101", "is": "the most changed O within 4 Å", "neighbours_(and_how_many_O_each_metal_has)": "Ga at 1.87 Å (3 O), Ga at 1.87 Å (4 O), Ga at 1.94 Å (5 O)", "from_the_defect_Å": 2.42, "in_the_perfect_film": "Ga at 1.86 Å (5 O), Ga at 1.90 Å (5 O), Ga at 1.92 Å (5 O)", "moved_from_there_Å": 0.38, "in_the_perfect_film_in_r²SCAN": {"C_Q_MHz": 4.82, "η": 0.29}, "C_Q_MHz": {"r²SCAN": 5.84, "LAK": 5.54, "HSE06": 5.99}, "η": {"r²SCAN": 0.29, "LAK": 0.29, "HSE06": 0.29}}, {"nucleus": "⁷¹Ga of atom 57", "is": "a metal with a share of the trapped electrons", "neighbours": "O at 1.87, 1.87 and 1.97 Å; nearest metal Ga at 2.45 Å", "from_the_defect_Å": 1.27, "in_the_perfect_film": "O at 1.86, 1.86, 1.95, 1.95 and 1.99 Å; nearest metal Ga at 2.93 Å", "moved_from_there_Å": 0.75, "s_electrons_gained_in_r²SCAN": 0.13, "in_the_perfect_film_in_r²SCAN": {"C_Q_MHz": 21.4, "η": 0.94}, "C_Q_MHz": {"r²SCAN": 20.9, "LAK": 21.8, "HSE06": 21.8}, "η": {"r²SCAN": 0.58, "LAK": 0.61, "HSE06": 0.6}}, {"nucleus": "⁷¹Ga of atom 18", "is": "a metal with a share of the trapped electrons", "neighbours": "O at 1.83, 1.89 and 1.97 Å; nearest metal Ga at 2.45 Å", "from_the_defect_Å": 1.73, "in_the_perfect_film": "O at 1.81, 1.83, 1.85 and 1.87 Å; nearest metal Ga at 3.08 Å", "moved_from_there_Å": 0.1, "s_electrons_gained_in_r²SCAN": 0.1, "in_the_perfect_film_in_r²SCAN": {"C_Q_MHz": -17.0, "η": 0.36}, "C_Q_MHz": {"r²SCAN": -33.5, "LAK": -34.8, "HSE06": -35.1}, "η": {"r²SCAN": 0.24, "LAK": 0.23, "HSE06": 0.24}}], "other_atoms_within_4_Å": {"columns": "the atom (and its neighbours), its distance from the defect in Å, C_Q in MHz in the perfect film in r²SCAN, the same here in r²SCAN, LAK and HSE06, and η here in r²SCAN", "rows": ["O 117 (Ga3) 2.64 4.50 4.92 4.62 5.07 0.16", "O 163 (Ga3) 2.83 -4.20 -4.53 -4.34 -4.64 0.92", "O 110 (Ga3) 2.94 4.28 5.16 4.93 5.28 0.38", "Ga 13 (4 O, was 5 O) 2.95 -11.0 19.1 19.2 19.7 0.21", "O 167 (Ga3) 2.96 5.38 5.12 4.69 5.37 0.51", "O 162 (Ga3) 2.96 5.82 5.81 5.50 5.97 0.64", "O 103 (Ga3) 3.08 6.26 6.54 6.20 6.70 0.56", "O 151 (Ga3) 3.11 6.38 5.80 5.41 5.98 0.59", "Ga 5 (4 O) 3.16 16.6 19.0 19.1 19.6 0.29", "O 119 (Ga2, was Ga3) 3.17 5.11 -4.80 -4.67 -4.88 0.85", "Ga 70 (4 O) 3.27 -6.1 -8.7 -8.7 -9.0 0.88", "O 81 (Ga3) 3.30 5.44 4.93 4.66 5.09 0.64", "Ga 45 (4 O, was 5 O) 3.34 -6.7 -15.4 -15.3 -16.0 0.06", "O 152 (Ga3) 3.65 6.30 5.95 5.46 6.20 0.10", "O 146 (Ga3) 3.71 5.39 6.00 5.53 6.24 0.36", "Ga 64 (4 O) 3.73 -12.2 -13.2 -13.1 -13.7 0.88", "Ga 12 (5 O) 3.75 -9.0 -17.3 -17.3 -17.9 0.57"]}, "run_times": ["r²SCAN ground state, with core levels and field gradients, in VASP, 2 runs (179 to 180 atoms): 492 to 582 s each on 16 vCPUs (AMD EPYC, Intel Xeon).", "LAK ground state, with core levels and field gradients, in VASP (179 atoms): 716 s on 16 vCPUs (Intel Xeon).", "HSE06 ground state, with core levels and field gradients, in VASP (179 atoms): 3,768 s on 16 vCPUs (AMD EPYC)."]}